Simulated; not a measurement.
{"formula": "KBS2", "space_group": "R-3c", "property": "orbital make-up of the electronic states", "method": {"name": "r²SCAN, with Löwdin's projections of the states", "program": "our DFT code", "known_error": "In our tests on 61 crystals, our DFT code and VASP agreed within 0.05 eV on a centre and 1 point on a share nine times in ten, but another choice of orbitals often changes a share by 10 to 60% of itself, and typically moves a centre by 0.1 eV, or by 0.3 for an early metal's d and 0.7 for a metal's p."}, "notes": ["Our DFT code projects the states on free atoms' orbitals, made orthogonal by Löwdin's method, and our own script averages over energy, so counts and shares are approximate.", "A shell's centre is the mean energy of the middle 80% of its filled states, over all its element's atoms, and its marks are the means around their 10% and 90% points. Its count includes its share of the bonds, so a formally empty shell has one too.", "Energies are from the valence-band top, and states are counted down to −17 eV. A shell may have gaps between its marks, so its centre is a mean and needn't be a level. Weight in a distant band can pull a mark far out, and the centre too.", "The shares of the highest filled and the lowest empty state are means over any states that are degenerate with them. Those within 0.3 eV can differ, since a flatter band nearby can outweigh that state.", "The rest of the states lies in shells that aren't named, such as most elements' outer s, or in no orbital, as between the atoms. Most metals' empty p shells aren't projected on, so their neighbours' counts and shares take in part of that weight.", "The remaining notes are on the crystal's structure and ground state.", "The gap in r²SCAN is typically 20 to 30% too narrow, by our tests."], "structure": {"cell": {"a": 15.622, "c": 8.484}, "sites": [["K", "18e", 0.4509, 0, 0.25], ["B", "18e", 0.1152, 0, 0.25], ["S", "18e", 0.2285, 0, 0.25], ["S", "18e", 0.8806, 0, 0.25]], "relaxed_in": "r²SCAN", "starting_structure": "a measured one from the Crystallography Open Database"}, "values": {"filled_shells": {"K 3p": {"electrons_per_atom": 6.0, "centre_eV": -12.97, "lower_mark_eV": -13.1, "upper_mark_eV": -12.8}, "B 2p": {"electrons_per_atom": 2.3, "centre_eV": null, "lower_mark_eV": null, "upper_mark_eV": -2.2}, "S 3p": {"electrons_per_atom": 4.6, "centre_eV": -2.35, "lower_mark_eV": -6.1, "upper_mark_eV": -0.6}}, "shares_within_0.3_eV_of_the_valence_band_top_percent": {"S 3p": 96, "B 2p": 1, "the rest": 3}, "shares_within_0.3_eV_of_the_conduction_band_bottom_percent": {"B 2p": 62, "S 3p": 25, "the rest": 13}, "shares_of_the_highest_filled_state_percent": {"S 3p": 98, "B 2p": 1, "the rest": 2}, "shares_of_the_lowest_empty_state_percent": {"B 2p": 63, "S 3p": 24, "the rest": 13}}, "ground_state": {"method": "r²SCAN", "program": "our DFT code", "energy_above_hull_meV_per_atom": 0, "magnetic_order": "none"}, "notes_on_the_results": {"notes": ["Part of B 2p lies far down, among the s bands, which pull its lower mark down to −13.2 eV, and can pull its centre too, which comes out at −6.09 eV, so neither is given as a value.", "The highest energy at which K 3p holds most of the states is −12.84 eV, and the next band begins 0.60 eV above that."]}, "run_times": {"this_property": ["Our DFT code, r²SCAN single point with density of states (24 atoms, 4×4×4 k-mesh, 8×8×8 k-mesh for the density of states): 42 s on 16 vCPUs (AMD EPYC)."]}}